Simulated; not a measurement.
{"formula": "Ti3Ni4Sb4", "space_group": "I-42m", "property": "surface energy and band edges", "of": {"face": "(0 0 1)", "terminations": ["TiSb2, with 2 Ni at 1.51 Å beneath it as cut", "2 Ni, with Sb at 1.24 Å beneath it as cut"]}, "method": {"name": "r²SCAN on a slab, with HSE06 for the band edges that are marked so", "program": "dft", "known_error": "In our tests on ten faces, ionisation energies were on average 0.4 eV off in HSE06 and 0.8 in r²SCAN, and up to 1.1 and 1.7 too low (MgO), and seven faces' affinities 0.3 and 0.4 eV off on average, and up to 0.9 and 1.2; the surface energy is untested."}, "notes": ["The slab has no spin, so any moment that Ni would take up at the face is left out.", "The band edges given are the crystal's own.", "The surface stress is rough: in our test on one face of a metal, it went from 0.8 to 1.9 N/m with the mesh and the thickness.", "The slab's two sides differ, so its energy and stress are their means, and any pair of numbers is in the order of the terminations.", "The slab is bare and stoichiometric. A learned potential (PET-OMat) chose its cut and starting positions, from which r²SCAN relaxed it, with its middle held. A reconstruction may have been missed.", "The values leave out spin–orbit coupling."], "caution": "Some of these results are doubtful; see the notes after them.", "structure": {"cell": {"a": 5.878, "c": 11.621}, "sites": [["Ti", "2a", 0, 0, 0], ["Ti", "4d", 0, 0.5, 0.25], ["Ni", "8i", 0.236, 0.236, 0.1295], ["Sb", "4c", 0, 0.5, 0], ["Sb", "4e", 0, 0, 0.2641]], "relaxed_in": "r²SCAN", "starting_structure": "a calculated one from the Open Quantum Materials Database", "slab": {"atoms": 33, "thickness_A": 17.4, "surface_cell": {"a": 5.88, "b": 5.88, "gamma": 90.0}}}, "values": {"mean_surface_energy_J_per_m2": 1.78, "ionisation_energy_eV": [4.9, 4.43], "electron_affinity_eV": [4.18, 3.71], "ionisation_energy_hse06_eV": [5.04, 4.45], "electron_affinity_hse06_eV": [4.21, 3.62], "work_function_eV": [4.46, 4.0], "mean_tensile_surface_stress_averaged_over_directions_N_per_m": 1.1, "outer_atoms_move_out_from_slab_middle_A": [{"Ti": -0.11, "Sb": 0.04}, {"Ni": -0.1}]}, "ground_state": {"method": "r²SCAN", "program": "dft", "energy_above_hull_meV_per_atom": 0, "magnetic_order": "none"}, "notes_on_the_results": {"notes": ["The slab has no gap, because its faces have states of their own or charge passes between them. Moments or a larger reconstruction could open a gap and lower the energy.", "HSE06 was run on a mesh that is coarse for a slab with no gap, so its band edges are less sure.", "The cut breaks 11.6 Ni–Sb (2.57 Å), 8.7 Ti–Sb (2.91 to 3.07 Å) and 5.8 Ti–Ni (2.47 Å) bonds per nm², for the two new faces together.", "Another cut of this face gives 1.74 J/m², as the mean of its two sides.", "The remaining notes are on the crystal's structure and ground state.", "Without spin–orbit coupling, a narrow gap in r²SCAN of a compound of Sb, Te, Hg or Tl can be too wide as well as too narrow."]}, "run_times": {"this_property": ["The learned potential PET-OMat, first guess at the structure, which DFT may not use (11 atoms): 9 s on 4 vCPUs (AMD EPYC).", "The learned potential PET-OMat, screening and relaxations of candidate slabs, 4 runs (at most 128 atoms): from 56 s (1 face) to 4.4 min (12 faces) on 16 vCPUs (AMD EPYC), summing to 8.0 min.", "r²SCAN single point, 27 runs: from 17 s (44 atoms, 6 k-points, cell with vacuum) to 1.8 min (55 atoms, 64 k-points, cell with vacuum) on 16 vCPUs (AMD EPYC), summing to 24 min.", "r²SCAN single point, 8 runs: from 23 s (11 atoms, 144 k-points) to 70 s (22 atoms, 105 k-points) on 4 vCPUs (AMD EPYC), summing to 4.9 min.", "r²SCAN relaxation in a fixed cell, 16 runs (cell with vacuum): from 18 s (22 atoms, 16 k-points, 4 steps) to 2.5 min (66 atoms, 12 k-points, 6 steps) on 16 vCPUs (AMD EPYC), summing to 17 min.", "HSE06 single point with band energies (11 atoms, 75 k-points, bands at 3 k-points): 34 s on 16 vCPUs (AMD EPYC).", "r²SCAN single point with band energies, 2 runs (11 atoms, bands at 1 k-point): 11 s (75 k-points) and 13 s (5×5×5 k-mesh) on 4 vCPUs (AMD EPYC).", "r²SCAN single point with band energies, 2 runs (66 atoms, cell with vacuum): 2.8 min (12 k-points, bands at 17 k-points) and 3.1 min (15 k-points, bands at 18 k-points) on 16 vCPUs (AMD EPYC).", "HSE06 single point, 6 runs (cell with vacuum): from 76 s (22 atoms, 16 k-points) to 3.5 min (44 atoms, 6 k-points) on 16 vCPUs (AMD EPYC), summing to 13 min.", "Together these used 19 vCPU-hours.", "These runs were for 6 cuts of its faces together."]}}